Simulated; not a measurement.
{"material": "amorphous SiO₂/largely crystalline HfO₂ with an oxide layer of 75% V and 25% Mg", "family": "dipole layers between amorphous silica and largely crystalline hafnia", "design": {"dopant": "Mg", "codopant": "V", "share": 75}, "added_cations_1e14_per_cm2": {"Mg": 1.81, "V": 5.44}, "method": "Learned potentials made this structure. NEP89 quenched the two films, and PET-MAD relaxed them, and then, with every mass set to 25 u, melted the middle of the stack at 5000 K, held it at 3200 K for 4.5 ps, cooled it to 1400 K in 9 ps and then to 100 K, and relaxed it. r²SCAN at 500 eV (PAW, Γ point, dipole correction) then relaxed it for up to 12 steps, towards 0.12 eV/Å. Atoms tagged 0 stayed where the potentials put them, and those tagged 2 moved as one body. The undoped stacks' and crystalline oxides' values were calculated beforehand in the DFT code, with the same PAW files. A threshold shift is the vacuum step of a blank, which is the same stack with a layer of HfO₂, less this stack's.", "check_against_measurements": "This method missed its check: for six elements, differences between mean shifts were 0.32 V off, where 0.25 was allowed and predicting no change gives 0.44. That supports a large change's direction, and not its size. The other quantities are unchecked. No measured shift was compared for V.", "limits": "There is no silicon channel, gate metal or fixed charge, and the layer was put at the interface by hand. The potentials have no explicit long-range electrostatics. PET-MAD's energies favour large dipoles more than r²SCAN's do, so it probably exaggerates differences between layers. The slab's free faces can set its gap. The melt's height is fixed by an assumed volume for each oxide, which the added thickness mostly repeats.", "note": "This is one small glass. Its step scatters from glass to glass by 0.6 to 1.2 V, depending on the layer, so only the mean of many is a prediction. A state's shares are as the DFT code divides it among the atoms, and another division would give other shares.", "zero_of_the_shifts": "The blank only adds HfO₂ to HfO₂, which should shift nothing, yet its vacuum step lies 0.26 ± 0.05 V from that of the stack with no layer, for an unknown cause. So the zero of these shifts is unsure by about that much, and those from the blank were mostly more negative than the measured ones. This layer's mean shift is negative from the blank and positive from the stack with no layer, so the calculation doesn't show which way it moves a threshold.", "threshold_shift_of_all_cells_V": {"mean": -0.154, "standard_error": 0.07, "cells": 122, "mean_from_the_stack_with_no_layer": 0.121}, "r2SCAN": {"vacuum_step_hafnia_less_silica_eV": -2.483, "slab_gap_eV": 1.239, "highest_filled_state_shares": {"O": 0.94, "Si": 0.04, "Hf": 0.0, "Mg": 0.02, "V": 0.0}, "lowest_empty_state_shares": {"O": 0.25, "Si": 0.0, "Hf": 0.01, "Mg": 0.0, "V": 0.73}, "threshold_shift_V": 1.338, "largest_force_left_eV_per_angstrom": 0.082, "dopants": {"Mg": {"effective_coordination_number": 3.79, "oxygen_bond_angstrom": 1.993, "share_of_its_oxygens_on_Si": 0.44, "share_of_its_oxygens_on_Hf": 0.33}, "V": {"effective_coordination_number": 3.86, "oxygen_bond_angstrom": 1.724, "share_of_its_oxygens_on_Si": 0.26, "share_of_its_oxygens_on_Hf": 0.57}}, "Si_O_Si_bridges": 43, "oxygens_on_one_Si": 10, "O_O_bonds": 0}, "structure_from_the_learned_potentials": {"cell_angstrom": [10.5, 10.5, 30.0], "elements": "O O O O O O O O O Si O O Si Si O Si Si Si O O O O O O O Si O O O O O Si O O O O O O O O O O Si Si Si O Si O O O Si O O O Si Si O O Si Si Si O Si O Si Si O O Si O Si Si O Hf O O Hf Hf Hf O O Hf Hf O O O O Hf O O O O Hf Hf Hf Hf Hf O O O O Hf Hf O O O Hf O Hf O O O Hf Hf O O Hf O O Hf O Hf O O O Hf Hf O O O O O O Hf O O O O O O O O O O O O O O Mg O O V O V O O V O O V V O V O O O Mg O O", "tags": "0110111011010100010100100010011100100001110011011111110100010000010011112111221212211112112211111122211222221222112122222212122111112212221211111111111111111111111111111", "positions_angstrom": [[2.528, 2.356, 8.033], [3.472, 9.238, 13.409], [9.941, 0.026, 10.863], [9.384, 2.866, 5.76], [3.07, 3.782, 12.247], [1.043, 5.528, 11.624], [6.989, 4.945, 16.862], [5.701, 1.542, 8.418], [4.251, 2.026, 10.655], [2.501, 8.695, 9.614], [9.777, 0.232, 6.029], [10.293, 7.813, 10.439], [1.121, 2.605, 8.807], [0.968, 0.497, 10.76], [4.651, 5.591, 5.49], [5.046, 5.304, 8.644], [5.757, 1.38, 6.805], [9.438, 9.195, 10.074], [10.267, 6.33, 7.845], [9.158, 4.257, 14.913], [6.161, 8.542, 8.147], [0.676, 4.146, 8.65], [2.657, 8.021, 11.074], [8.3, 8.687, 6.478], [2.06, 7.514, 8.631], [2.782, 2.344, 6.414], [3.606, 1.411, 13.273], [6.246, 7.569, 5.704], [6.214, 5.723, 7.612], [8.013, 8.923, 10.758], [1.615, 10.036, 9.619], [10.117, 6.343, 11.22], [2.756, 3.814, 5.726], [6.211, 10.37, 6.331], [6.93, 2.082, 10.569], [10.495, 1.789, 7.965], [9.468, 9.701, 8.484], [2.093, 6.323, 6.321], [4.251, 1.66, 6.192], [3.937, 9.142, 9.07], [1.142, 2.049, 10.317], [5.596, 8.792, 10.935], [6.706, 8.83, 6.65], [8.045, 3.649, 6.346], [2.639, 0.146, 13.424], [5.632, 2.735, 12.689], [3.29, 5.213, 6.309], [6.907, 8.116, 13.129], [5.458, 3.522, 15.283], [4.899, 6.653, 9.553], [4.099, 2.522, 12.213], [5.499, 4.025, 9.509], [6.865, 0.233, 12.425], [9.183, 6.286, 12.478], [1.117, 7.121, 7.359], [6.979, 1.885, 12.196], [1.428, 1.684, 5.765], [7.371, 4.934, 5.518], [9.78, 4.975, 8.612], [2.049, 4.932, 12.773], [6.162, 5.963, 6.007], [6.855, 2.518, 6.37], [9.676, 9.382, 6.913], [8.59, 4.231, 7.786], [10.389, 1.69, 6.333], [5.236, 8.259, 9.444], [3.717, 4.89, 7.839], [0.492, 8.458, 6.668], [6.865, 9.175, 11.882], [9.368, 5.351, 10.111], [5.574, 2.417, 9.758], [6.826, 7.128, 14.432], [3.513, 9.185, 24.51], [3.411, 4.584, 19.177], [2.99, 6.169, 13.269], [4.306, 8.394, 19.498], [1.764, 2.784, 24.08], [1.765, 8.033, 24.077], [0.046, 4.403, 19.044], [7.016, 6.744, 24.446], [3.458, 0.386, 20.837], [3.514, 5.369, 22.979], [5.265, 8.032, 24.078], [1.734, 5.782, 18.915], [0.09, 0.411, 20.836], [4.856, 0.412, 18.774], [8.767, 5.564, 18.902], [0.018, 0.119, 22.979], [6.493, 7.937, 17.682], [3.706, 2.992, 20.455], [0.012, 3.935, 24.503], [5.263, 9.499, 22.69], [1.824, 1.882, 20.396], [5.293, 1.541, 20.38], [5.478, 7.063, 20.428], [0.071, 9.692, 19.185], [7.088, 4.425, 18.986], [7.037, 5.561, 20.796], [0.015, 6.745, 24.446], [3.516, 1.495, 24.452], [1.765, 4.248, 22.688], [8.971, 1.274, 17.082], [1.801, 0.712, 16.639], [8.767, 9.503, 22.686], [1.767, 1.522, 22.498], [8.768, 6.774, 22.492], [8.764, 2.782, 24.073], [0.015, 9.186, 24.504], [8.677, 1.773, 20.405], [7.012, 3.933, 24.499], [5.261, 1.52, 22.492], [7.016, 1.493, 24.443], [8.708, 7.052, 20.322], [1.606, 7.053, 20.435], [5.264, 6.771, 22.494], [7.79, 10.182, 16.638], [5.263, 2.783, 24.073], [8.764, 4.252, 22.685], [8.77, 1.523, 22.49], [0.014, 5.368, 22.978], [1.767, 6.77, 22.494], [7.015, 0.117, 22.977], [8.883, 0.488, 18.933], [3.515, 3.936, 24.506], [3.765, 4.87, 17.026], [7.014, 5.368, 22.978], [3.515, 0.118, 22.983], [0.03, 5.634, 20.794], [3.153, 9.729, 17.242], [3.488, 5.883, 20.804], [1.831, 0.627, 18.824], [0.034, 10.378, 17.135], [1.767, 9.497, 22.686], [8.766, 8.035, 24.074], [6.989, 0.51, 20.913], [3.514, 6.744, 24.45], [0.015, 1.494, 24.45], [5.262, 4.25, 22.683], [5.333, 5.679, 18.89], [7.015, 9.184, 24.503], [10.448, 2.932, 20.494], [1.876, 8.712, 19.35], [9.098, 8.268, 18.372], [6.915, 2.918, 20.283], [0.173, 2.226, 16.113], [7.087, 8.135, 20.484], [10.345, 8.181, 20.608], [8.025, 7.628, 15.524], [8.478, 4.602, 12.914], [5.288, 3.116, 18.181], [1.064, 8.063, 13.235], [7.201, 4.066, 15.448], [8.81, 3.006, 18.46], [3.512, 9.828, 18.905], [1.264, 4.302, 14.107], [8.167, 2.697, 12.871], [0.2, 3.904, 15.477], [0.343, 4.748, 16.891], [1.642, 0.25, 12.174], [2.566, 7.837, 12.805], [4.455, 3.339, 16.672], [3.222, 2.216, 16.483], [7.896, 8.506, 17.045], [7.725, 2.53, 15.971], [5.434, 7.119, 15.178], [1.814, 3.3, 18.849], [5.288, 6.468, 16.936], [7.124, 5.46, 14.164], [1.83, 0.206, 14.794]]}, "structure_after_r2SCAN": {"cell_angstrom": [10.5, 10.5, 30.0], "elements": "O O O O O O O O O Si O O Si Si O Si Si Si O O O O O O O Si O O O O O Si O O O O O O O O O O Si Si Si O Si O O O Si O O O Si Si O O Si Si Si O Si O Si Si O O Si O Si Si O Hf O O Hf Hf Hf O O Hf Hf O O O O Hf O O O O Hf Hf Hf Hf Hf O O O O Hf Hf O O O Hf O Hf O O O Hf Hf O O Hf O O Hf O Hf O O O Hf Hf O O O O O O Hf O O O O O O O O O O O O O O Mg O O V O V O O V O O V V O V O O O Mg O O", "tags": "0110111011010100010100100010011100100001110011011111110100010000010011112111221212211112112211111122211222221222112122222212122111112212221211111111111111111111111111111", "positions_angstrom": [[2.528, 2.356, 8.033], [3.437, 9.382, 13.529], [9.994, 0.026, 10.893], [9.384, 2.866, 5.76], [3.129, 3.894, 12.309], [1.128, 5.623, 11.54], [6.77, 5.459, 16.756], [5.701, 1.542, 8.418], [4.301, 2.081, 10.703], [2.502, 8.716, 9.59], [9.777, 0.232, 6.029], [10.317, 7.849, 10.413], [1.121, 2.605, 8.807], [1.008, 0.523, 10.752], [4.651, 5.591, 5.49], [5.046, 5.304, 8.644], [5.757, 1.38, 6.805], [9.473, 9.228, 10.059], [10.267, 6.33, 7.845], [8.982, 4.61, 14.852], [6.161, 8.542, 8.147], [0.676, 4.146, 8.65], [2.678, 8.142, 11.099], [8.3, 8.687, 6.478], [2.06, 7.514, 8.631], [2.782, 2.344, 6.414], [3.679, 1.537, 13.306], [6.246, 7.569, 5.704], [6.214, 5.723, 7.612], [8.017, 9.007, 10.675], [1.625, 10.066, 9.591], [10.166, 6.384, 11.184], [2.756, 3.814, 5.726], [6.211, 10.37, 6.331], [6.975, 2.16, 10.519], [10.495, 1.789, 7.965], [9.468, 9.701, 8.484], [2.093, 6.323, 6.321], [4.251, 1.66, 6.192], [3.932, 9.144, 9.024], [1.146, 2.076, 10.322], [5.594, 8.887, 10.886], [6.706, 8.83, 6.65], [8.045, 3.649, 6.346], [2.658, 0.314, 13.444], [5.722, 2.865, 12.684], [3.29, 5.213, 6.309], [6.964, 8.316, 13.035], [5.186, 4.047, 15.21], [4.901, 6.663, 9.562], [4.176, 2.639, 12.239], [5.501, 4.04, 9.508], [6.904, 0.363, 12.354], [9.281, 6.354, 12.477], [1.117, 7.121, 7.359], [7.059, 2.006, 12.14], [1.428, 1.684, 5.765], [7.371, 4.934, 5.518], [9.78, 4.975, 8.612], [2.094, 5.076, 12.733], [6.162, 5.963, 6.007], [6.855, 2.518, 6.37], [9.676, 9.382, 6.913], [8.59, 4.231, 7.786], [10.389, 1.69, 6.333], [5.228, 8.271, 9.425], [3.717, 4.89, 7.839], [0.492, 8.458, 6.668], [6.882, 9.331, 11.772], [9.382, 5.371, 10.118], [5.591, 2.439, 9.742], [6.752, 7.442, 14.36], [3.279, 9.951, 24.395], [3.178, 5.271, 19.079], [3.026, 6.315, 13.249], [4.11, 9.108, 19.432], [1.53, 3.551, 23.964], [1.531, 8.8, 23.962], [-0.18, 5.073, 18.916], [6.782, 7.51, 24.331], [3.226, 1.114, 20.72], [3.279, 6.136, 22.864], [5.03, 8.799, 23.963], [1.501, 6.472, 18.79], [-0.141, 1.134, 20.718], [4.636, 1.114, 18.667], [8.544, 6.218, 18.774], [-0.216, 0.886, 22.864], [6.277, 8.522, 17.533], [3.46, 3.72, 20.396], [-0.222, 4.701, 24.388], [5.029, 10.266, 22.575], [1.588, 2.577, 20.271], [5.053, 2.292, 20.254], [5.27, 7.758, 20.305], [-0.141, 10.356, 19.102], [6.872, 5.098, 18.882], [6.82, 6.276, 20.679], [-0.219, 7.512, 24.331], [3.281, 2.261, 24.337], [1.531, 5.015, 22.573], [8.753, 1.785, 16.95], [1.574, 1.245, 16.505], [8.532, 10.27, 22.571], [1.532, 2.288, 22.383], [8.533, 7.541, 22.377], [8.53, 3.549, 23.957], [-0.219, 9.953, 24.389], [8.449, 2.454, 20.255], [6.777, 4.699, 24.384], [5.027, 2.287, 22.377], [6.781, 2.26, 24.328], [8.485, 7.736, 20.19], [1.378, 7.732, 20.318], [5.03, 7.538, 22.379], [7.656, 10.661, 16.435], [5.028, 3.55, 23.958], [8.53, 5.018, 22.57], [8.536, 2.29, 22.375], [-0.22, 6.135, 22.862], [1.533, 7.537, 22.379], [6.78, 0.883, 22.862], [8.644, 1.101, 18.82], [3.28, 4.702, 24.39], [3.514, 5.489, 16.916], [6.779, 6.135, 22.862], [3.28, 0.884, 22.868], [-0.207, 6.342, 20.678], [2.957, 10.328, 17.191], [3.256, 6.608, 20.689], [1.598, 1.311, 18.693], [-0.169, 10.892, 17.046], [1.533, 10.264, 22.571], [8.532, 8.802, 23.959], [6.744, 1.244, 20.788], [3.28, 7.51, 24.334], [-0.22, 2.26, 24.334], [5.028, 5.016, 22.568], [5.106, 6.343, 18.77], [6.781, 9.951, 24.388], [10.213, 3.638, 20.375], [1.672, 9.416, 19.318], [8.881, 8.861, 18.265], [6.691, 3.634, 20.192], [-0.018, 2.707, 16.047], [6.872, 8.831, 20.352], [10.107, 8.877, 20.51], [7.904, 7.97, 15.487], [8.417, 4.732, 12.829], [4.976, 3.738, 18.14], [1.066, 8.161, 13.249], [6.929, 4.518, 15.38], [8.568, 3.633, 18.36], [3.308, 10.526, 18.832], [1.192, 4.56, 14.047], [8.266, 2.817, 12.769], [0.042, 4.37, 15.381], [0.176, 5.268, 16.766], [1.739, 0.322, 12.141], [2.578, 7.988, 12.833], [4.169, 3.933, 16.602], [2.929, 2.829, 16.391], [7.723, 9.004, 16.909], [7.451, 2.979, 15.878], [5.331, 7.494, 15.036], [1.6, 3.986, 18.761], [5.037, 7.058, 16.823], [7.013, 5.771, 14.044], [1.746, 0.541, 14.741]]}, "run_times": ["melt and quench of 2 cells with the learned potential PET-MAD, 64 runs (169 atoms): 4,422 to 5,879 s each on 4 vCPUs (AMD EPYC).", "r²SCAN relaxation, 128 runs (169 atoms): 109 to 1,428 s each on 16 vCPUs (AMD EPYC, Intel Xeon).", "HSE06 single point, 4 runs (169 atoms): 686 to 1,022 s each on 16 vCPUs (AMD EPYC)."]}